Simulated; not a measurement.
{"formula": "La2SiO5", "space_group": "C2/c", "property": "electric field gradients and quadrupole couplings", "method": {"name": "r²SCAN", "program": "dft", "known_error": "In our tests on 74 crystals, 83 quadrupole couplings of various elements lay typically 10% from the measured ones, and within 25% four times in five, though small ones can be far off."}, "notes": ["The gradients are for atoms at rest. Vzz is the tensor's principal value of largest size. A coupling is the size of eQVzz/h, for the isotope's tabulated quadrupole moment Q (Stone, IAEA, INDC(NDS)-0833, 2021). A site's number counts its element's sites in the structure's order.", "The remaining notes are on the crystal's structure and ground state.", "The gap in r²SCAN is typically 20 to 30% too narrow, by our tests."], "caution": "Some of these results are doubtful; see the notes after them.", "values": {"sites": {"La1": {"Vzz_1e21_V_per_m2": 15.2, "asymmetry": 0.25, "Vzz_axis": "at 48° to its shortest bond (to O)", "isotope": "139La", "quadrupole_coupling_size_MHz": 75.5, "highest_NQR_line_MHz": 16.1}, "La2": {"Vzz_1e21_V_per_m2": 10.6, "asymmetry": 0.94, "Vzz_axis": "at 79° to its shortest bond (to O)", "isotope": "139La", "quadrupole_coupling_size_MHz": 52.6, "highest_NQR_line_MHz": 10.2}, "Si": {"Vzz_1e21_V_per_m2": -1.17, "asymmetry": 0.8}, "O1": {"Vzz_1e21_V_per_m2": -0.41, "asymmetry": 0.92, "isotope": "17O", "quadrupole_coupling_size_MHz": 0.253, "highest_NQR_line_MHz": 0.068}, "O2": {"Vzz_1e21_V_per_m2": 3.94, "asymmetry": 0.56, "isotope": "17O", "quadrupole_coupling_size_MHz": 2.44, "highest_NQR_line_MHz": 0.693}, "O3": {"Vzz_1e21_V_per_m2": 3.51, "asymmetry": 0.46, "isotope": "17O", "quadrupole_coupling_size_MHz": 2.18, "highest_NQR_line_MHz": 0.628}, "O4": {"Vzz_1e21_V_per_m2": 3.65, "asymmetry": 0.5, "isotope": "17O", "quadrupole_coupling_size_MHz": 2.26, "highest_NQR_line_MHz": 0.649}, "O5": {"Vzz_1e21_V_per_m2": 4.38, "asymmetry": 0.25, "isotope": "17O", "quadrupole_coupling_size_MHz": 2.71, "highest_NQR_line_MHz": 0.803}}}, "structure": {"cell": {"a": 14.846, "b": 7.052, "c": 11.072, "beta": 121.6}, "sites": [["La", "8f", 0.0369, 0.2495, 0.4628], ["La", "8f", 0.1461, 0.1235, 0.8313], ["Si", "8f", 0.1787, 0.4153, 0.3126], ["O", "8f", 0.0167, 0.0891, 0.8947], ["O", "8f", 0.0964, 0.5143, 0.1589], ["O", "8f", 0.118, 0.2203, 0.3124], ["O", "8f", 0.1913, 0.4448, 0.9386], ["O", "8f", 0.2067, 0.13, 0.6649]], "relaxed_in": "r²SCAN", "starting_structure": "a calculated one from the Alexandria database"}, "ground_state": {"method": "r²SCAN", "program": "dft", "energy_above_hull_meV_per_atom": 23, "magnetic_order": "none"}, "notes_on_the_results": {"notes": ["Where the asymmetry is near 1, Vzz's sign and axis say little.", "The remaining notes are on the crystal's structure and ground state.", "The crystal lies 23 meV per atom above another structure of this formula, one from the Materials Project in space group P2_1/c."]}, "run_times": {"this_property": ["r²SCAN single point with electric field gradients (32 atoms, 100 k-points): 18 s on 16 vCPUs (AMD EPYC)."]}}